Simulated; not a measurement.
{"formula": "Nb6MoRu5", "space_group": "Immm", "property": "relaxed structure and formation energy", "method": {"name": "r²SCAN", "program": "dft", "known_error": "On alloys and other crystals with few anions or none in our tests, it missed measured formation enthalpies by 0.05 eV per atom and volumes by 1.5% on average. Its competing phases and elements may have used any of our builds. Put on one zero, their energies agreed within 0.13 meV per atom in nine of ten, but about one magnetic run in fifty ended in another state."}, "notes": ["A learned potential took the relaxation's first steps, and DFT finished it. No distortion of lower symmetry was looked for, except any that an order of spins or orbitals brings, so the crystal may be unstable against one.", "The hull is built from a list of measured and predicted phases of these elements, in the same method. Most of those were relaxed by a learned potential and then loosely by DFT, which in a few left the potential's cell as it was.", "In our tests the cohesive energies of 22 transition metals missed by 0.4 eV per atom on average, and a compound carries its elements' errors in proportion.", "The states at the Fermi level are averaged over about 0.1 eV.", "A label such as Nb1 counts that element's sites, in the structure's order.", "The formation energy is relative to bcc Nb, bcc Mo and hcp Ru.", "Our list of phases has no other structure of this formula, so none was compared."], "structure": {"cell": {"a": 4.428, "b": 6.453, "c": 13.343}, "sites": [["Nb", "4g", 0, 0.2439, 0], ["Nb", "8l", 0, 0.2543, 0.3352], ["Mo", "2b", 0, 0.5, 0.5], ["Ru", "2c", 0.5, 0.5, 0], ["Ru", "4i", 0, 0, 0.1752], ["Ru", "4j", 0.5, 0, 0.3372]], "relaxed_in": "r²SCAN", "before_relaxation": {"source": "a calculated one from the Alexandria database", "space_group": "Immm", "cell": {"a": 4.519, "b": 6.288, "c": 13.698}, "sites": [["Nb", "4g", 0, 0.2515, 0], ["Nb", "8l", 0, 0.2487, 0.3377], ["Mo", "2b", 0, 0.5, 0.5], ["Ru", "2c", 0.5, 0.5, 0], ["Ru", "4i", 0, 0, 0.1692], ["Ru", "4j", 0.5, 0, 0.3237]]}}, "values": {"formation_energy_eV_per_atom": -0.254, "energy_above_hull_meV_per_atom": 47, "cohesive_energy_eV_per_atom": 6.56, "band_gap_eV": 0.0, "states_at_fermi_level_per_eV_per_atom": 0.88, "unenhanced_sommerfeld_coefficient_mJ_per_K2_per_mol_of_atoms": 2.08, "density_g_per_cm3": 10.09, "volume_Å3_per_atom": 15.89, "magnetic_order": "none", "dimensions_of_bonding": 3, "is_polar": false, "nearest_neighbours_Å": {"Nb–Ru": 2.69, "Nb–Mo": 2.71}, "neighbours": {"Nb1": "2 Mo at 2.72 Å, 6 Ru (2 at 2.73, 2 at 2.76 and 2 at 2.82 Å) and 6 Nb (4 at 3.12, 1 at 3.15 and 1 at 3.30 Å)", "Nb2": "7 Ru at 2.69 to 2.79 Å, 1 Mo at 2.71 Å and 6 Nb (2 at 3.12, 3 at 3.17 and 1 at 3.28 Å)", "Mo": "8 Nb (4 at 2.71 and 4 at 2.72 Å) and 6 Ru (4 at 3.22 and 2 at 3.23 Å)", "Ru1": "8 Nb (4 at 2.74 and 4 at 2.76 Å), 4 Ru at 3.10 Å and 2 Mo at 3.23 Å", "Ru2": "8 Nb (2 at 2.69, 4 at 2.73 and 2 at 2.82 Å), 4 Ru (2 at 3.09 and 2 at 3.23 Å) and 2 Mo at 3.22 Å", "Ru3": "8 Nb (2 at 2.73, 4 at 2.76 and 2 at 2.79 Å) and 6 Ru (2 at 3.09, 2 at 3.10 and 2 at 3.23 Å)"}, "lowest_mixture_of_other_formulas": [{"formula": "NbRu", "space_group": "Immm", "share_of_atoms": 0.667, "formation_energy_eV_per_atom": -0.309, "structure_is_by_analogy": true}, {"formula": "Nb2MoRu", "space_group": "Fm-3m", "share_of_atoms": 0.333, "formation_energy_eV_per_atom": -0.284, "structure_is_from": "the Materials Project"}], "energy_above_that_mixture_meV_per_atom": 47}, "notes_on_the_results": {"notes": ["No lower state came from starting with parallel or opposed spins. The first, coarse run had moments, which died in the relaxation."]}, "run_times": {"relaxation_and_ground_state": ["The learned potential PET-MAD, first guess at the structure, which DFT may not use (12 atoms): 12 s on 4 vCPUs (Intel Xeon).", "r²SCAN single point, 17 runs (12 atoms): from 7 s (160 k-points, light settings) to 22 s (160 k-points, spin-polarised, light settings) on 4 vCPUs, summing to 4.1 min.", "r²SCAN single point, 4 runs: from 9 s (12 atoms, 480 k-points) to 40 s (24 atoms, 80 k-points, spin-polarised, light settings) on 16 vCPUs, summing to 87 s.", "r²SCAN relaxation, 3 runs (12 atoms): from 13 s (480 k-points, 5 steps) to 33 s (192 k-points, spin-polarised, 8 steps) on 16 vCPUs, summing to 73 s.", "r²SCAN single point with band energies (12 atoms, 243 k-points, bands at 193 k-points): 8 s on 16 vCPUs (AMD EPYC).", "Together these used 62 vCPU-minutes."]}}